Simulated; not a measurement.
{"formula": "NaAgS5", "space_group": "P2/c", "property": "orbital make-up of the electronic states", "method": {"name": "r²SCAN+rVV10, with Löwdin's projections of the states", "program": "our DFT code", "known_error": "In our tests on 61 crystals, our DFT code and VASP agreed within 0.05 eV on a centre and 1 point on a share nine times in ten, but another choice of orbitals often changes a share by 10 to 60% of itself, and typically moves a centre by 0.1 eV, or by 0.3 for an early metal's d and 0.7 for a metal's p."}, "notes": ["Our DFT code projects the states on free atoms' orbitals, made orthogonal by Löwdin's method, and our own script averages over energy, so counts and shares are approximate.", "A shell's centre is the mean energy of the middle 80% of its filled states, over all its element's atoms, and its marks are the means around their 10% and 90% points. Its count includes its share of the bonds, so a formally empty shell has one too.", "Energies are from the valence-band top, and states are counted down to −12 eV, or −17 for S 3p. A shell may have gaps between its marks, so its centre is a mean and needn't be a level. Weight in a distant band can pull a mark far out, and the centre too.", "The shares of the highest filled and the lowest empty state are means over any states that are degenerate with them. Those within 0.3 eV can differ, since a flatter band nearby can outweigh that state.", "The rest of the states lies in shells that aren't named, such as most elements' outer s, or in no orbital, as between the atoms. At the lowest empty state it is so large that the named shells are a poor description. Most metals' empty p shells aren't projected on, so their neighbours' counts and shares take in part of that weight.", "The remaining notes are on the crystal's structure and ground state.", "r²SCAN+rVV10 puts Cu's and Ag's filled d levels too high, so such a compound's gap is typically 0.6 to 1.1 eV too narrow, and can close."], "values": {"filled_shells": {"Ag 4d": {"electrons_per_atom": 9.8, "centre_eV": -3.27, "lower_mark_eV": -4.6, "upper_mark_eV": -2.0}, "S 3p": {"electrons_per_atom": 4.3, "centre_eV": -3.69, "lower_mark_eV": -8.0, "upper_mark_eV": -0.9}}, "shares_within_0.3_eV_of_the_valence_band_top_percent": {"S 3p": 76, "Ag 4d": 14, "the rest": 9}, "shares_within_0.3_eV_of_the_conduction_band_bottom_percent": {"S 3p": 65, "the rest": 35}, "shares_of_the_highest_filled_state_percent": {"S 3p": 81, "Ag 4d": 13, "the rest": 6}, "shares_of_the_lowest_empty_state_percent": {"S 3p": 60, "the rest": 40}}, "structure": {"cell": {"a": 8.542, "b": 4.35, "c": 10.455, "beta": 123.36}, "sites": [["Na", "2e", 0, 0.2079, 0.25], ["Ag", "2b", 0.5, 0.5, 0], ["S", "2f", 0.5, 0.8855, 0.25], ["S", "4g", 0.2077, 0.2818, 0.9385], ["S", "4g", 0.2683, 0.1656, 0.1528]], "relaxed_in": "r²SCAN+rVV10", "starting_structure": "a calculated one from the Alexandria database"}, "ground_state": {"method": "r²SCAN+rVV10", "program": "our DFT code", "energy_above_hull_meV_per_atom": 60, "magnetic_order": "none"}, "run_times": {"this_property": ["Our DFT code, r²SCAN+rVV10 single point with density of states (14 atoms, 54 k-points, 637-point k-mesh for the density of states): 13 s on 16 vCPUs (AMD EPYC)."]}}